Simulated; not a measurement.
{"formula": "Rb2SnBr2F4", "space_group": "I4/mmm", "property": "spin–orbit splittings at the band edges", "method": {"name": "r²SCAN with spin–orbit coupling", "program": "dft", "known_error": "In our tests on 11 semiconductors with no atom heavier than tellurium, r²SCAN's split-off energies were typically 5% under the measured ones (in Carrier and Wei, arXiv:cond-mat/0403409), while its gaps are usually too narrow, and its spin splittings have had only one test against measurement (Sakano et al., arXiv:1205.3005)."}, "notes": ["The bands, and so the gap, were made self-consistent with spin–orbit coupling, with no atom moved.", "The crystal has an inversion, which with time reversal keeps every level twofold, so no band's spins are split.", "The remaining notes are on the crystal's structure and ground state.", "The gap of a halide in r²SCAN+rVV10 is typically 25 to 35% too narrow, by our tests.", "With spin–orbit coupling a gap in r²SCAN+rVV10 is usually too narrow, so it needn't be nearer the real one than the gap without."], "structure": {"cell": {"a": 6.877, "c": 8.61}, "sites": [["Rb", "4d", 0, 0.5, 0.25], ["Sn", "2a", 0, 0, 0], ["Br", "4e", 0, 0, 0.2969], ["F", "8h", 0.2043, 0.2043, 0]], "relaxed_in": "r²SCAN+rVV10", "starting_structure": "a calculated one from the Alexandria database"}, "values": {"r²SCAN_gap_without_the_coupling_eV": 4.12, "r²SCAN_gap_with_the_coupling_eV": 4.0, "valence_top_at": "Γ", "conduction_bottom_at": "Γ", "valence_spin_splitting_meV": 0, "valence_spin_splitting_coefficient_α_eV_Å": 0, "conduction_spin_splitting_meV": 0, "conduction_spin_splitting_coefficient_α_eV_Å": 0}, "ground_state": {"method": "r²SCAN+rVV10", "program": "dft", "energy_above_hull_meV_per_atom": 59, "magnetic_order": "none"}, "notes_on_the_results": {"notes": ["Without the coupling, neither edge is a threefold level that lies clear of the other bands, so no split-off energy is given."]}, "run_times": {"this_property": ["r²SCAN single point, 2 runs (9 atoms): 6 s (75 k-points) and 11 s (192 k-points) on 4 vCPUs (Intel Xeon).", "r²SCAN single point with band energies, 2 runs (9 atoms, 75 k-points): 6 s (bands at 10 k-points) and 11 s (bands at 59 k-points) on 4 vCPUs (Intel Xeon).", "r²SCAN+SOC single point with band energies (9 atoms, 75 k-points, with a search for the band edges over many further k-points): 13 s on 16 vCPUs (Intel Xeon).", "Together these used 5.7 vCPU-minutes."]}}